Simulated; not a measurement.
{"formula": "Ba4Co3NbO12", "space_group": "P1", "property": "relaxed structure and formation energy", "method": {"name": "r²SCAN+U (U = 2.3 eV on Co)", "program": "dft", "known_error": "On oxides and halides with a U in our tests, it missed measured formation enthalpies by 0.03 eV per atom and volumes by 1% on average. Its competing phases and elements may have used any of our builds. Put on one zero, their energies agreed within 0.13 meV per atom in nine of ten, but about one magnetic run in fifty ended in another state."}, "notes": ["A learned potential took the relaxation's first steps, and DFT finished it. No distortion of lower symmetry was looked for, except any that an order of spins or orbitals brings, so the crystal may be unstable against one.", "The hull is built from a list of measured and predicted phases of these elements, in the same method. Most of those were relaxed by a learned potential and then loosely by DFT, which in a few left the potential's cell as it was.", "The energies of the metals with a U, and of O₂, F₂ and Cl₂, each have a shift that is fitted to measured formation enthalpies.", "A label such as Ba1 counts that element's sites, in the structure's order.", "The formation energy is relative to bcc Ba, Co's fitted energy, bcc Nb and O₂'s fitted energy.", "Its gap is called direct or indirect in the zone of the magnetic cell, which is twice as large as the crystal's primitive cell and folds its bands.", "In our tests on oxides, the gap in r²SCAN with a U missed measured ones by 0.5 eV on average, and was about as often too wide as too narrow.", "r²SCAN+U can choose the wrong magnetic order, or give one to a crystal that really has none.", "With a U, an order of the d orbitals can distort a crystal far more than it really does."], "caution": "Some of these results are doubtful; see the notes after them.", "values": {"formation_energy_eV_per_atom": -2.375, "energy_above_hull_meV_per_atom": 0, "band_gap_eV": 1.32, "gap_is_direct": false, "least_direct_gap_eV": 1.34, "density_g_per_cm3": 6.51, "volume_Å3_per_atom": 12.89, "magnetic_order": "antiferromagnetic", "kind_of_order_is_decided_in_this_method": true, "net_moment_μB_per_formula_unit": 0.0, "dimensions_of_bonding": 3, "is_polar": true, "nearest_neighbours_Å": {"Co–O": 1.84, "Nb–O": 1.94, "Ba–O": 2.77}, "neighbours": {"Ba1 and Ba2": "12 O at 2.77 to 2.98 Å", "Ba3": "12 O at 2.80 to 2.93 Å [BaO₁₂ cuboctahedron]", "Ba4": "12 O at 2.84 to 2.98 Å [BaO₁₂ anticuboctahedron]", "Co1 and Co2": "6 O at 1.84 to 1.96 Å [CoO₆ octahedron, angles 80 to 98°]", "Co3": "6 O at 1.90 to 1.97 Å [CoO₆ octahedron, angles 81 to 93°]", "Nb": "6 O at 1.94 to 2.06 Å [NbO₆ octahedron]", "O1, O5, O6, O7, O8 and O12": "2 Co at 1.84 to 1.91 Å (81 to 82° apart) and 4 Ba at 2.77 to 2.94 Å", "O2, O3, O4, O9, O10 and O11": "1 Co at 1.89 to 1.97 Å, 1 Nb at 1.94 to 2.06 Å (Co–O–Nb 177 to 179°) and 4 Ba at 2.82 to 2.98 Å"}, "shortest_distances_of_other_pairs_Å": {"Co–Co": 2.45, "Ba–Co": 3.37, "Ba–Nb": 3.51, "Ba–Ba": 3.87, "Co–Nb": 3.9}, "lowest_mixture_of_other_formulas": [{"formula": "BaCoO3", "space_group": "P6_3/mmc", "share_of_atoms": 0.5, "formation_energy_eV_per_atom": -1.956, "structure_is_from": "the Materials Project"}, {"formula": "Ba2CoNbO6", "space_group": "P6_3/mmc", "share_of_atoms": 0.5, "formation_energy_eV_per_atom": -2.791, "structure_is_by_analogy": true}], "energy_above_that_mixture_meV_per_atom": -2}, "structure": {"cell": {"a": 5.66, "b": 5.664, "c": 9.822, "alpha": 73.47, "beta": 89.92, "gamma": 60.08}, "sites": [["Ba", "1a", 0, 0, 0], ["Ba", "1a", 0.1548, 0.6912, 0.4669], ["Ba", "1a", 0.5828, 0.8343, 0.7511], ["Ba", "1a", 0.7429, 0.517, 0.2251], ["Co", "1a", 0.2805, 0.4366, 0.847], ["Co", "1a", 0.3731, 0.2558, 0.1128], ["Co", "1a", 0.461, 0.0816, 0.377], ["Nb", "1a", 0.8696, 0.261, 0.6086], ["O", "1a", 0.0349, 0.4954, 0.9772], ["O", "1a", 0.0762, 0.8477, 0.734], ["O", "1a", 0.0808, 0.3484, 0.7368], ["O", "1a", 0.1596, 0.1786, 0.4912], ["O", "1a", 0.2703, 0.0256, 0.2412], ["O", "1a", 0.2714, 0.4618, 0.2393], ["O", "1a", 0.4698, 0.4933, 0.9791], ["O", "1a", 0.472, 0.0557, 0.9826], ["O", "1a", 0.5708, 0.3488, 0.7377], ["O", "1a", 0.6618, 0.1775, 0.4924], ["O", "1a", 0.6634, 0.673, 0.4939], ["O", "1a", 0.7105, 0.0233, 0.2427]], "relaxed_in": "r²SCAN+U (U = 2.3 eV on Co)", "before_relaxation": {"source": "a guess, made by putting other elements into another crystal's structure, and relaxing or resizing it with learned potentials", "space_group": "R-3m", "cell": {"a": 5.663, "c": 27.738}, "sites": [["Ba", "6c", 0, 0, 0.2137], ["Ba", "6c", 0, 0, 0.3709], ["Co", "3a", 0, 0, 0], ["Co", "6c", 0, 0, 0.0876], ["Nb", "3b", 0, 0, 0.5], ["O", "18h", 0.1455, 0.8545, 0.9566], ["O", "18h", 0.1647, 0.8353, 0.1254]]}}, "notes_on_the_results": {"notes": ["The crystal's structure is within 0.1 Å of space group R3m.", "The crystal's relaxation began in space group R-3m with 20 atoms in the primitive cell, and didn't keep that symmetry.", "Through their 12 O, Ba1 and Ba4 each share faces with 7 Ba, 6 Co and 1 Nb, and corners with 9 Ba and 3 Co. Through their 12 O, Ba2 and Ba3 each share faces with 7 Ba, 4 Co and 3 Nb, and corners with 9 Ba and 3 Co. Through their 6 O, Co1 and Co3 each share faces with 7 Ba and 1 Co, and corners with 3 Ba and 3 Nb. Through its 6 O, Co2 shares faces with 6 Ba and 2 Co, and corners with 6 Ba. Through its 6 O, Nb shares faces with 8 Ba, and corners with 6 Co.", "Another structure of this formula, one built by analogy with a form of Ba₄Ru₃NbO₁₂, in space group R-3m, lies 12 meV per atom above the crystal.", "Occupations of the d shells' natural orbitals, out of 1 for each spin, with U = 2.3 eV on Co: Co2, majority 1.00 × 2, 0.99, 0.53 × 2 and minority 1.00, 0.99, 0.46, 0.40, 0.24; Co1, majority 1.00 × 2, 0.99, 0.55, 0.53 and minority 0.99 × 2, 0.47, 0.34, 0.22; Co3, 0.99 × 3, 0.34, 0.33 in both spins.", "The electrons with a U may settle in several states, and this is the lowest that a search found in this cell. The orbitals with a U have less symmetry than the starting structure, and the atoms were free to follow."]}, "run_times": {"relaxation_and_ground_state": ["The learned potential PET-OMat, first guess at the structure, which DFT may not use (20 atoms): 10 s on 4 vCPUs (AMD EPYC).", "r²SCAN+U single point, 8 runs (20 atoms, 32 k-points): from 18 s to 2.0 min (both of those: spin-polarised) on 4 vCPUs (AMD EPYC), summing to 7.1 min.", "r²SCAN+U single point, 32 runs: from 11 s (20 atoms, 392 k-points) to 5.5 min (40 atoms, 60 k-points, spin-polarised, light settings) on 16 vCPUs, summing to 30 min.", "r²SCAN+U search for the lowest filling of the orbitals, 4 runs (spin-polarised, light settings): from 4.2 min (40 atoms, 6 k-points) to 22 min (20 atoms, 12 k-points) on 4 vCPUs (AMD EPYC), summing to 48 min.", "r²SCAN+U single point (20 atoms, 32 k-points, spin-polarised): 1.9 min on 4 vCPUs (AMD EPYC).", "r²SCAN+U relaxation, 10 runs: from 18 s (20 atoms, 196 k-points, 5 steps) to 5.9 min (20 atoms, 75 k-points, spin-polarised, 21 steps) on 16 vCPUs (AMD EPYC), summing to 27 min.", "r²SCAN+U single point with band energies, 2 runs (40 atoms, 84 k-points, spin-polarised): 2.7 min (bands at 31 k-points) and 4.0 min (bands at 107 k-points) on 16 vCPUs (AMD EPYC).", "Together these used 21 vCPU-hours."]}}